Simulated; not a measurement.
{"formula": "Li2O", "space_group": "Fm-3m", "property": "the elastic constants, and the bulk, shear and Young's moduli", "method": {"name": "small strains, starting from the crystal as relaxed in RPBE", "program": "our DFT code", "run_in": "RPBE", "as_run": ["Our DFT code strained the relaxed crystal, in RPBE."], "in_general": "The cell is strained slightly along each independent direction, its atoms are relaxed, and the elastic constants are read from the stresses, in the ground state's own method and magnetic order. The moduli are Hill's means for a dense polycrystal at 0 K. They say how a perfect crystal gives at first, and nothing of when it yields or breaks. Our DFT code, VASP or ABINIT gives the forces and stresses, and our own scripts fit the constants to them. Outside our DFT code they also relax the atoms, and they correct VASP's stress for its cutoff."}, "notes": ["Our DFT code strained the relaxed crystal, in RPBE."], "structure": {"cell": {"a": 4.697}, "sites": [["Li", "8c", 0.25, 0.25, 0.25], ["O", "4a", 0, 0, 0]], "relaxed_in": "RPBE", "starting_structure": "a measured one from the Crystallography Open Database"}, "values": {"bulk_modulus_in_GPa": 73, "shear_modulus_in_GPa": 62, "Young's_modulus_in_GPa": 145}, "notes_on_the_results": {"notes": ["Elastic constants in GPa (atoms relaxed under strains of about 1%): C₁₁ = 189, C₁₂ = 14.2, C₄₄ = 49.2.", "A polycrystal, by Hill's mean: bulk modulus 72.6 GPa, shear modulus 62.2 GPa, Young's modulus 145 GPa, Poisson's ratio 0.17."]}, "run_times": {"this_calculation": ["Our DFT code, RPBE relaxation in a fixed cell for the elastic constants, 2 runs (3 atoms, 9×9×9 k-mesh): 3 s (3 steps) and 4 s (2 steps) on 4 vCPUs (Intel Xeon)."]}}